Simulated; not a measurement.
{"series": "NH2NH* → NH2* + NH*, on the clean faces of conductors", "what_changes": "the face", "about": "These values are gathered from the members' own records, and the series may have further members that aren't given here. A pair of members is compared in the methods that have both. The methods disagree on it if two put it in opposite orders, each by more than any stated margin, and it's otherwise too close to tell if one is within that margin. Signs are counted likewise. A percentage is null where the mean size is within the margin. Agreement between methods doesn't show that they're right.", "quantities": [{"quantity": "the reaction's energy, in eV", "methods_and_checks": ["Plane-wave PAW DFT. rev-vdW-DF2 made the structures and vibrations, from starts that learned potentials proposed, and r²SCAN+rVV10, optB88-vdW and RPBE are single points on those structures. optB88-vdW is close kin to rev-vdW-DF2, so their agreement shows little, and RPBE has no dispersion, so it binds large fragments too weakly. A star marks what is adsorbed. Each fragment is alone in its cell on a clean face, where a film that grows is crowded and rough. Energies are electronic, with no zero-point energy unless they say so. Against 9 binding energies of H, O and small molecules on Ru, Rh and Ir, derived from measurements, the mean absolute error was 0.33 eV (29% of the mean size) in rev-vdW-DF2, 0.49 (43%) in r²SCAN+rVV10, 0.33 (29%) in optB88-vdW and 0.29 (25%) in RPBE. In rev-vdW-DF2, all of them were too strong. RPBE's error is mostly that of NH₃ and two alkanes, which it binds too weakly or not at all. In rev-vdW-DF2, 7 differences between them of over 0.2 eV (0.61 on average) were 25% off, and 100% had the right sign. So rev-vdW-DF2 missed our pass mark (0.2 eV and 25%, with differences under 50% off and 85% right in sign). Trends between faces are barely tested. No measured case had a halogen, a precursor or a large ligand, or was on Mo or a compound."], "members": [{"member": "Cu(111)", "rev-vdW-DF2": -0.6, "r²SCAN+rVV10": -0.79, "optB88-vdW": -0.63, "RPBE": -0.55}, {"member": "HfN(100)", "rev-vdW-DF2": -1.36, "r²SCAN+rVV10": -1.69, "optB88-vdW": -1.54, "RPBE": -1.55}, {"member": "Ir(100)", "rev-vdW-DF2": -1.56, "r²SCAN+rVV10": -1.69, "optB88-vdW": -1.54, "RPBE": -1.5}, {"member": "Ir(111)", "rev-vdW-DF2": -1.06, "r²SCAN+rVV10": -1.12, "optB88-vdW": -1.07, "RPBE": -1.03}, {"member": "Ir(211)", "rev-vdW-DF2": -1.78, "r²SCAN+rVV10": -1.86, "optB88-vdW": -1.82, "RPBE": -1.93}, {"member": "Mo(110)", "rev-vdW-DF2": -2.31, "r²SCAN+rVV10": -2.47, "optB88-vdW": -2.35, "RPBE": -2.26}, {"member": "Mo(111)", "rev-vdW-DF2": -1.98, "r²SCAN+rVV10": -2.1, "optB88-vdW": -1.98, "RPBE": -1.81}, {"member": "Mo(321)", "rev-vdW-DF2": -2.74, "r²SCAN+rVV10": -2.96, "optB88-vdW": -2.76, "RPBE": -2.75}, {"member": "Ni(111)", "rev-vdW-DF2": -1.31, "r²SCAN+rVV10": -1.27, "optB88-vdW": -1.31, "RPBE": -1.23}, {"member": "Pt(111)", "rev-vdW-DF2": -0.77, "r²SCAN+rVV10": -0.89, "optB88-vdW": -0.76, "RPBE": -0.72}, {"member": "Rh(100)", "rev-vdW-DF2": -1.63, "r²SCAN+rVV10": -1.77, "optB88-vdW": -1.62, "RPBE": -1.56}, {"member": "Rh(111)", "rev-vdW-DF2": -1.18, "r²SCAN+rVV10": -1.28, "optB88-vdW": -1.2, "RPBE": -1.16}, {"member": "Rh(211)", "rev-vdW-DF2": -1.54, "r²SCAN+rVV10": -1.63, "optB88-vdW": -1.55, "RPBE": -1.56}, {"member": "Ru(0001)", "rev-vdW-DF2": -1.6, "r²SCAN+rVV10": -1.72, "optB88-vdW": -1.61, "RPBE": -1.53}, {"member": "Ru(10-11)", "rev-vdW-DF2": -1.84, "r²SCAN+rVV10": -1.95, "optB88-vdW": -1.85, "RPBE": -1.75}, {"member": "Ru(10-15)", "rev-vdW-DF2": -1.92, "r²SCAN+rVV10": -2.01, "optB88-vdW": -1.92, "RPBE": -1.98}, {"member": "TiN(100)", "rev-vdW-DF2": -0.65, "r²SCAN+rVV10": -0.89, "optB88-vdW": -0.81, "RPBE": -0.97}, {"member": "W(110)", "rev-vdW-DF2": -2.41, "r²SCAN+rVV10": -2.59, "optB88-vdW": -2.43, "RPBE": -2.35}, {"member": "β-Mo₂N(001)", "rev-vdW-DF2": -1.83, "r²SCAN+rVV10": -1.85, "optB88-vdW": -1.86, "RPBE": -1.77}, {"member": "ε-TaN(10-11)", "rev-vdW-DF2": -2.94, "r²SCAN+rVV10": -3.13, "optB88-vdW": -3.05, "RPBE": -3.01}], "agreement": {"margin": 0.05, "all methods but RPBE": {"on_each_member's_sign": {"agree": 20, "disagree": 0}, "on_each_pair's_order": {"agree": 177, "disagree": 1, "too_close_to_tell": 12}}, "all methods": {"on_each_member's_sign": {"agree": 20, "disagree": 0}, "on_each_pair's_order": {"agree": 170, "disagree": 6, "too_close_to_tell": 14}}, "r²SCAN+rVV10 against rev-vdW-DF2": {"on_each_member's_sign": {"agree": 20, "disagree": 0}, "on_each_pair's_order": {"agree": 178, "disagree": 1, "too_close_to_tell": 11}, "mean_difference": -0.132, "mean_absolute_difference_as_percent_of_the_mean_size": 8.3, "mean_absolute_difference_in_changes_between_members_as_percent_of_their_mean_size": 12.2}, "optB88-vdW against rev-vdW-DF2": {"on_each_member's_sign": {"agree": 20, "disagree": 0}, "on_each_pair's_order": {"agree": 179, "disagree": 0, "too_close_to_tell": 11}, "mean_difference": -0.0325, "mean_absolute_difference_as_percent_of_the_mean_size": 2.2, "mean_absolute_difference_in_changes_between_members_as_percent_of_their_mean_size": 7.1}, "RPBE against rev-vdW-DF2": {"on_each_member's_sign": {"agree": 20, "disagree": 0}, "on_each_pair's_order": {"agree": 171, "disagree": 4, "too_close_to_tell": 15}, "mean_difference": 0.002, "mean_absolute_difference_as_percent_of_the_mean_size": 5.1, "mean_absolute_difference_in_changes_between_members_as_percent_of_their_mean_size": 15.8}}}, {"quantity": "the barrier, as the rise from the reactants to the highest of them, the top and the products, in eV", "methods_and_checks": ["Plane-wave PAW DFT. rev-vdW-DF2 made the structures and vibrations, from starts that learned potentials proposed, and r²SCAN+rVV10, optB88-vdW and RPBE are single points on those structures. optB88-vdW is close kin to rev-vdW-DF2, so their agreement shows little, and RPBE has no dispersion, so it binds large fragments too weakly. A star marks what is adsorbed. Each fragment is alone in its cell on a clean face, where a film that grows is crowded and rough. Energies are electronic, with no zero-point energy unless they say so. Against 15 barriers of small molecules on Ru, Rh, Ir and NiAl, derived from measurements (three are those of functionals that match molecular beams, one of them RPBE), the mean absolute error was 0.41 eV (46% of the mean size) in rev-vdW-DF2, 0.50 (55%) in r²SCAN+rVV10, 0.35 (39%) in optB88-vdW and 0.16 (18%) in RPBE. On average rev-vdW-DF2 put the 7 from the gas 0.56 eV (77%) too low, the 5 splittings on the surface 0.29 eV (31%) too low and the 3 recombinations 0.28 eV (22%) too high. In rev-vdW-DF2, 29 differences between them of over 0.2 eV (0.87 on average) were 58% off, and 86% had the right sign. So rev-vdW-DF2 missed our pass mark (0.2 eV and 25%, with differences under 50% off and 85% right in sign). RPBE met it. Trends between faces are barely tested. No measured case had a halogen, a precursor or a large ligand, or was on Mo or a silicide."], "members": [{"member": "Cu(111)", "rev-vdW-DF2": 1.0, "r²SCAN+rVV10": 1.07, "optB88-vdW": 0.95, "RPBE": 1.0}, {"member": "HfN(100)", "rev-vdW-DF2": 0.67, "r²SCAN+rVV10": 0.71, "optB88-vdW": 0.59, "RPBE": 0.64}, {"member": "Ir(100)", "rev-vdW-DF2": 0.36, "r²SCAN+rVV10": 0.44, "optB88-vdW": 0.32, "RPBE": 0.34}, {"member": "Ir(111)", "rev-vdW-DF2": 0.65, "r²SCAN+rVV10": 0.77, "optB88-vdW": 0.61, "RPBE": 0.63}, {"member": "Ir(211)", "rev-vdW-DF2": 0.67, "r²SCAN+rVV10": 0.8, "optB88-vdW": 0.59, "RPBE": 0.44}, {"member": "Mo(110)", "rev-vdW-DF2": 0.45, "r²SCAN+rVV10": 0.52, "optB88-vdW": 0.41, "RPBE": 0.44}, {"member": "Mo(111)", "rev-vdW-DF2": 0.35, "r²SCAN+rVV10": 0.44, "optB88-vdW": 0.31, "RPBE": 0.34}, {"member": "Mo(321)", "rev-vdW-DF2": 0.48, "r²SCAN+rVV10": 0.58, "optB88-vdW": 0.43, "RPBE": 0.48}, {"member": "Ni(111)", "rev-vdW-DF2": 0.63, "r²SCAN+rVV10": 0.78, "optB88-vdW": 0.61, "RPBE": 0.66}, {"member": "Pt(111)", "rev-vdW-DF2": 0.95, "r²SCAN+rVV10": 1.06, "optB88-vdW": 0.91, "RPBE": 0.89}, {"member": "Rh(100)", "rev-vdW-DF2": 0.54, "r²SCAN+rVV10": 0.62, "optB88-vdW": 0.5, "RPBE": 0.51}, {"member": "Rh(111)", "rev-vdW-DF2": 0.7, "r²SCAN+rVV10": 0.79, "optB88-vdW": 0.67, "RPBE": 0.7}, {"member": "Rh(211)", "rev-vdW-DF2": 0.62, "r²SCAN+rVV10": 0.72, "optB88-vdW": 0.58, "RPBE": 0.59}, {"member": "Ru(0001)", "rev-vdW-DF2": 0.58, "r²SCAN+rVV10": 0.68, "optB88-vdW": 0.54, "RPBE": 0.57}, {"member": "Ru(10-11)", "rev-vdW-DF2": 0.52, "r²SCAN+rVV10": 0.61, "optB88-vdW": 0.49, "RPBE": 0.51}, {"member": "Ru(10-15)", "rev-vdW-DF2": 0.61, "r²SCAN+rVV10": 0.71, "optB88-vdW": 0.55, "RPBE": 0.59}, {"member": "TiN(100)", "rev-vdW-DF2": 0.89, "r²SCAN+rVV10": 0.86, "optB88-vdW": 0.81, "RPBE": 0.84}, {"member": "W(110)", "rev-vdW-DF2": 0.39, "r²SCAN+rVV10": 0.45, "optB88-vdW": 0.35, "RPBE": 0.38}, {"member": "β-Mo₂N(001)", "rev-vdW-DF2": 0.58, "r²SCAN+rVV10": 0.67, "optB88-vdW": 0.54, "RPBE": 0.57}, {"member": "ε-TaN(10-11)", "rev-vdW-DF2": 0.32, "r²SCAN+rVV10": 0.36, "optB88-vdW": 0.27, "RPBE": 0.2}], "agreement": {"margin": 0.05, "all methods but RPBE": {"on_each_member's_sign": {"agree": 20, "disagree": 0}, "on_each_pair's_order": {"agree": 145, "disagree": 0, "too_close_to_tell": 45}}, "all methods": {"on_each_member's_sign": {"agree": 20, "disagree": 0}, "on_each_pair's_order": {"agree": 140, "disagree": 7, "too_close_to_tell": 43}}, "r²SCAN+rVV10 against rev-vdW-DF2": {"on_each_member's_sign": {"agree": 20, "disagree": 0}, "on_each_pair's_order": {"agree": 151, "disagree": 0, "too_close_to_tell": 39}, "mean_difference": 0.084, "mean_absolute_difference_as_percent_of_the_mean_size": 14.5, "mean_absolute_difference_in_changes_between_members_as_percent_of_their_mean_size": 18.8}, "optB88-vdW against rev-vdW-DF2": {"on_each_member's_sign": {"agree": 20, "disagree": 0}, "on_each_pair's_order": {"agree": 147, "disagree": 0, "too_close_to_tell": 43}, "mean_difference": -0.0465, "mean_absolute_difference_as_percent_of_the_mean_size": 7.8, "mean_absolute_difference_in_changes_between_members_as_percent_of_their_mean_size": 8.0}, "RPBE against rev-vdW-DF2": {"on_each_member's_sign": {"agree": 20, "disagree": 0}, "on_each_pair's_order": {"agree": 145, "disagree": 5, "too_close_to_tell": 40}, "mean_difference": -0.032, "mean_absolute_difference_as_percent_of_the_mean_size": 5.9, "mean_absolute_difference_in_changes_between_members_as_percent_of_their_mean_size": 22.5}}}]}